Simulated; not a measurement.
{"film": "amorphous In–Ga–Zn oxide (In:Ga:Zn = 5:1:3)", "defect": "one H in an oxygen vacancy", "method": "Plane-wave PAW DFT in VASP 6.6.1, with the potentials In_d, Ga_d_GW, Zn, O and H, at 450 eV, in a periodic amorphous cell of about 72 metal atoms, made self-consistent at the one k-point (¼, ¼, ¼). Each run begins with a rough one in PBEsol, which in a charged cell gives a BRMIX warning, as it starts from neutral atoms. Every run is a single point at a structure that r²SCAN relaxed in our DFT code, in a cell that a learned potential had quenched. A defect's structure is a minimum from a search about one site. It needn't be the lowest there, nor its charge the stable one. The cell has one defect for about 100 O, and a uniform background cancels any charge. Its O are matched to the perfect film's by the least movement, which also names any vacant site, and a distance from the defect is from the nearest of that site and its H. r²SCAN and LAK are meta-GGAs, and HSE06 is a screened hybrid. A quadrupole coupling, as NMR sees it, is C_Q = eQV_zz/h, where V_zz is the largest principal value in size of the electric field gradient at the nucleus, with the atoms at rest and no spin. η is that tensor's asymmetry, from 0 to 1, and near 1 the sign of C_Q means little. Q is 2.85783 for ²H, −25.58 for ¹⁷O, 772 for ¹¹⁵In, 107 for ⁷¹Ga and 122 for ⁶⁷Zn, in mb (Pyykkö, Mol. Phys. 116, 1328, 2018), the last good to 8%. The cores are frozen, so their polarisation is left out. The atoms described are any H, any hydroxyl's O, the nearest metal to any H on metal and, where electrons are trapped, the nearby metal or pair of metals whose spheres gain most s electrons in r²SCAN. Beside an H, those must also match the metals that hold the electrons in our DFT code. If that leaves no O or no metal, the most changed one is added, which is that within 4 Å whose 1s level the defect moves most, up or down. In, Ga and Zn count as bonded to O within 2.65, 2.35 and 2.5 Å, and to H within 2.45, 2.2 and 2.25, and H to O within 1.3.", "film's_making": "The film is modelled by 6 cubic, periodic and stoichiometric cells of 168 atoms, with no surface and no hydrogen of their own. A learned potential cooled each from a melt, at 10 K/ps from 1,900 to 700 K, at no pressure. 2 more of this film's cells were dropped for beginning to crystallise. r²SCAN relaxed the cells to zero pressure, though a cube keeps a shear stress of about 1 GPa, and aged them: it put a vacancy (neutral, and +2) or a proton at each O, or a hydride beside each metal atom, relaxed, undid that and relaxed again, and kept any form that was over 0.04 eV lower with no O–O or metal–metal bond. A wider search can still find lower ones. A sputtered or ALD film isn't made so, and its structure may differ.", "known_errors": "Against PySCF's r²SCAN with all electrons in 11 small molecules, the gradients at In, Ga and Zn were on average 10 to 12% too small with the usual potentials, and 2 to 4% with semicore ones, which free the next s and p shells. With either they were about 4% too small at O, and 3% too large at H. In four cells of amorphous InGaZnO₄, semicore potentials raised In's by 10%, Ga's by 9% and Zn's by 4%. No value here is corrected for that. In five defects' cells with the usual potentials, a cutoff of 600 eV or four k-points moved an element's in r²SCAN by under 1% on average. No larger cell was tried, and no second code has repeated a film.", "lab_check": "Against seven measured couplings of Zn, Ga and O in crystalline oxides and hydroxides, r²SCAN's median miss was 20%, which misses our bar of 15%, LAK's 20% and HSE06's 18%. r²SCAN's were 20 to 26% too small at three Ga, 43% at the one Zn, and up to 17% too large at three O. With semicore potentials, which we tried afterwards, its median miss was 18%. We found none at In or H, or in a film.", "series": "Quadrupole couplings: single H atoms in oxygen vacancies in amorphous In–Ga–Zn oxide (In:Ga:Zn = 5:1:3)", "cell": {"name": "cell 3, site 105, from a later search", "atoms_with_no_defect": "In40 Ga8 Zn24 O96", "side_Å": 12.96, "film's_density_g/cm³": 6.31}, "charge": "−1", "hydrogen_is": "H on metal", "metals_about_the_vacant_site_in_the_perfect_film": "GaZn2", "atoms_within_4_Å_of_the_defect_or_described_below,_by_their_numbers_in_this_cell,_xyz_in_Å": "the vacant site: -2.05 0.23 2.13; H 167: 0.00 0.00 0.00; Ga 41: -1.91 1.23 3.32; Zn 54: -3.53 -0.61 2.08; In 19: -0.50 -1.37 -1.04; Zn 66: -1.47 1.03 0.38; O 87: 0.03 2.29 0.91; O 146: -0.20 0.20 3.77; O 79: -2.24 0.10 -1.17; O 109: 1.73 0.36 1.84; O 151: -0.26 -2.27 1.15; O 82: 1.86 0.85 -1.70; Zn 70: 0.57 -1.11 2.40; In 4: 2.04 1.89 0.11; O 161: -3.45 2.70 3.01; O 125: -4.71 0.37 0.77; O 74: -2.65 2.67 0.42; O 115: -3.37 -2.39 1.29; O 103: -2.71 0.98 5.08; Zn 50: -4.37 2.23 1.36; O 129: -0.78 2.84 3.57; O 81: -0.22 -0.74 -3.21; O 86: 1.03 -2.89 -1.33; Zn 49: -3.61 -0.78 4.93; O 148: -4.88 -1.16 3.51; O 134: -2.59 -2.49 4.26; Zn 55: 1.41 -3.26 0.52; In 9: -1.76 -3.36 2.08; In 23: 1.04 1.90 3.04; Zn 57: -1.96 0.31 -3.19; O 141: -1.74 -2.94 -1.67; Zn 60: 3.46 -0.38 1.77; O 152: 2.92 -2.23 1.40; In 18: 1.08 1.00 -3.65", "about_this_form": ["In r²SCAN this form's highest filled level lies over the conduction edge or within 0.3 eV of it, so in a larger cell the band may take its electrons.", "Its H is bonded as at charge +1, and metals nearby trap the two further electrons. Except in Ga-rich films with no In, such forms nearly always lie over their site's form at +1 in HSE06, even with the Fermi level at the conduction edge."], "nuclei": [{"nucleus": "²H of atom 167", "is": "an H on metal", "neighbours_(and_how_many_O_each_metal_has)": "In at 1.79 Å (5 O), Zn at 1.84 Å (3 O); nearest O at 2.46 and 2.52 Å", "C_Q_MHz": {"r²SCAN": 0.045, "LAK": 0.047, "HSE06": 0.046}, "η": {"r²SCAN": 0.6, "LAK": 0.59, "HSE06": 0.62}}, {"nucleus": "¹⁷O of atom 79", "is": "the most changed O within 4 Å", "neighbours_(and_how_many_O_each_metal_has)": "Zn at 1.96 Å (3 O), Zn at 2.05 Å (5 O), In at 2.13 Å (6 O), In at 2.28 Å (5 O)", "from_the_defect_Å": 2.53, "in_the_perfect_film": "Zn at 1.92 Å (4 O), Zn at 2.11 Å (5 O), In at 2.13 Å (5 O), In at 2.31 Å (6 O)", "moved_from_there_Å": 0.23, "in_the_perfect_film_in_r²SCAN": {"C_Q_MHz": -3.01, "η": 1.0}, "C_Q_MHz": {"r²SCAN": 1.87, "LAK": 1.63, "HSE06": 1.99}, "η": {"r²SCAN": 0.65, "LAK": 0.74, "HSE06": 0.46}}, {"nucleus": "¹¹⁵In of atom 19", "is": "the nearest metal to an H on metal", "neighbours": "O at 2.09, 2.18, 2.27, 2.28 and 2.38 Å; H at 1.79 Å; nearest metal Zn at 2.95 Å", "from_the_defect_Å": 1.79, "in_the_perfect_film": "O at 2.08, 2.11, 2.13, 2.21 and 2.24 Å; nearest metal Zn at 3.06 Å", "moved_from_there_Å": 0.13, "in_the_perfect_film_in_r²SCAN": {"C_Q_MHz": -198, "η": 0.42}, "C_Q_MHz": {"r²SCAN": -336, "LAK": -335, "HSE06": -354}, "η": {"r²SCAN": 0.6, "LAK": 0.59, "HSE06": 0.61}}, {"nucleus": "⁷¹Ga of atom 41", "is": "a metal with a share of the trapped electrons", "neighbours": "O at 1.95, 1.98, 2.05 and 2.15 Å; nearest metal Zn at 2.75 Å", "from_the_defect_Å": 1.56, "in_the_perfect_film": "O at 1.84, 1.90, 1.90, 2.03 and 2.06 Å; nearest metal In at 3.00 Å", "moved_from_there_Å": 0.3, "s_electrons_gained_in_r²SCAN": 0.1, "in_the_perfect_film_in_r²SCAN": {"C_Q_MHz": -14.3, "η": 0.72}, "C_Q_MHz": {"r²SCAN": -15.2, "LAK": -16.9, "HSE06": -16.3}, "η": {"r²SCAN": 0.2, "LAK": 0.18, "HSE06": 0.2}}], "other_atoms_within_4_Å": {"columns": "the atom (and its neighbours), its distance from the defect in Å, C_Q in MHz in the perfect film in r²SCAN, the same here in r²SCAN, LAK and HSE06, and η here in r²SCAN", "rows": ["Zn 54 (3 O, was 4 O) 1.70 12.3 -10.2 -10.5 -10.7 0.06", "Zn 66 (3 O and 1 H, was 4 O) 1.84 16.2 32.7 33.0 32.8 0.34", "O 87 (In2GaZn) 2.46 3.12 -2.41 -2.33 -2.60 0.97", "O 146 (In2GaZn) 2.47 -2.43 -2.89 -2.67 -3.01 0.08", "O 109 (In2Zn2) 2.55 0.64 1.33 1.12 1.50 0.23", "O 151 (In2Zn2) 2.55 -2.79 2.56 2.43 2.69 0.53", "O 82 (In3) 2.66 -3.12 4.72 4.40 4.97 0.73", "Zn 70 (4 O) 2.71 23.2 24.6 25.0 25.0 0.85", "In 4 (6 O) 2.78 -168 -207 -204 -218 0.13", "O 161 (In2GaZn) 2.97 1.69 2.13 2.02 2.28 0.42", "O 125 (In2Zn2) 2.99 -1.63 1.53 1.39 1.65 0.74", "O 74 (InGaZn2) 3.05 2.19 2.26 2.11 2.38 0.76", "O 115 (In2Zn) 3.05 5.34 5.71 5.34 5.92 0.41", "O 103 (In2GaZn) 3.11 2.07 -1.64 -1.53 -1.70 0.88", "Zn 50 (4 O) 3.16 24.7 26.7 27.2 26.9 0.46", "O 129 (In2Ga) 3.24 -3.90 -4.50 -4.28 -4.66 0.90", "O 81 (In3Zn) 3.30 1.60 1.70 1.56 1.87 0.59", "O 86 (In2Zn2) 3.34 1.96 1.64 -1.54 1.69 0.99", "Zn 49 (4 O) 3.35 11.2 16.8 17.2 17.2 0.39", "O 148 (InZn3) 3.43 -4.23 -4.67 -4.35 -4.92 0.82", "O 134 (In2Zn2, was InZn2) 3.49 -2.12 -2.71 -2.60 -2.88 0.39", "Zn 55 (4 O) 3.59 -23.5 -23.0 -23.1 -23.9 0.23", "In 9 (5 O, was 4 O) 3.59 -285 271 268 286 0.92", "In 23 (6 O) 3.63 269 240 237 252 0.98", "Zn 57 (5 O) 3.76 21.0 19.2 19.7 19.3 0.23", "O 141 (In3) 3.80 4.73 4.95 4.56 5.23 0.22", "Zn 60 (4 O) 3.90 23.5 22.7 23.2 23.3 0.64", "O 152 (Zn4) 3.93 3.21 3.16 2.99 3.24 0.82", "In 18 (6 O) 3.94 198 196 192 208 0.91"]}, "run_times": ["r²SCAN ground state, with core levels and field gradients, in VASP, 2 runs (168 atoms): 543 to 688 s each on 16 vCPUs (Intel Xeon).", "LAK ground state, with core levels and field gradients, in VASP (168 atoms): 1,125 s on 16 vCPUs (Intel Xeon).", "HSE06 ground state, with core levels and field gradients, in VASP (168 atoms): 3,014 s on 16 vCPUs (AMD EPYC)."]}